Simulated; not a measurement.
{"formula": "TlPaSe3", "space_group": "R-3", "property": "band gap", "method": {"name": "HSE06, without phonons or spin–orbit coupling, but for the values that name the coupling", "program": "dft", "known_error": "In our three tests on gaps that end in an empty f level, HSE06 without spin–orbit coupling lay 0 to 1.1 eV above the measured optical gap."}, "notes": ["The change that spin–orbit coupling makes to the gap is from HSE06 made self-consistent with it.", "Coordinates of k are in the reciprocal axes of the conventional cell.", "The remaining notes are on the crystal's structure and ground state.", "Few compounds of Pa have been made, so a missing competing phase is likelier than usual."], "structure": {"cell": {"a": 7.354, "c": 20.799}, "sites": [["Tl", "6c", 0, 0, 0.133], ["Pa", "6c", 0, 0, 0.336], ["Se", "18f", 0.0045, 0.403, 0.9217]], "relaxed_in": "r²SCAN+rVV10", "starting_structure": "a guess, made by putting other elements into another crystal's structure, and relaxing or resizing it with learned potentials"}, "values": {"band_gap_eV": 1.4, "gap_type": "indirect", "valence_top_at": "zone-boundary point k = (0, 0, 1.5)", "conduction_bottom_at": "Γ", "least_direct_gap_eV": 1.46, "least_direct_gap_at": "zone-boundary point k = (0, 0, 1.5)", "band_gap_with_spin_orbit_eV": 1.21, "least_direct_gap_with_spin_orbit_eV": 1.24}, "ground_state": {"method": "r²SCAN+rVV10", "program": "dft", "energy_above_hull_meV_per_atom": 12, "band_gap_eV": 0.88, "band_gap_with_spin_orbit_eV": 0.7, "magnetic_order": "none"}, "notes_on_the_results": {"notes": ["The coupling changes the ground state's gap by at most a third, and on average narrows its direct gaps by under a third of the least one, so the bands are taken not to be inverted by it."]}, "run_times": {"this_property": ["HSE06 single point with band energies, 3 runs (10 atoms): from 63 s (4×4×4 k-mesh, bands at 1 k-point) to 3.3 min (50 k-points, bands at 3 k-points) on 16 vCPUs, summing to 5.7 min.", "HSE06+SOC single point with band energies (10 atoms, 50 k-points, bands at 1 k-point): 5.5 min on 32 vCPUs (Intel Xeon).", "Together these used 4.4 vCPU-hours."]}}